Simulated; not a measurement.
{"formula": "Nb3Mo3SnSi", "space_group": "R3", "property": "Mössbauer parameters", "of": {"nucleus": "119Sn"}, "method": {"name": "r²SCAN", "program": "dft", "known_error": "In our tests its isomer shifts missed 27 measured ones by 0.12 mm/s on average, and its splittings were typically a quarter off, and too large for tin(II)."}, "notes": ["The parameters are for atoms at rest. Velocities are for the γ ray of 23.87 keV. The splitting has the sign of eQVzz, for the excited level's tabulated quadrupole moment Q of −132 mb (Stone, IAEA, INDC(NDS)-0833, 2021).", "The isomer shift is against CaSnO₃ or SnO₂, from the density at the nucleus by a straight line that is fitted to the measured shifts of 27 sites. How well it ranks similar crystals hasn't been tested.", "Spin–orbit coupling is left out, which can move the gradients at and beside Sn. In our tests it moved some heavy elements' by next to nothing, and Bi's in Bi₂Se₃ by over half.", "The remaining notes are on the crystal's structure and ground state.", "r²SCAN puts grey tin, the reference for Sn, about 0.1 eV per atom too far below white tin, the metal (against the real difference in Mehl et al., arXiv:2010.07168). So a metal's formation energy can be about 0.1 eV too high for each Sn atom, as our fit to measured intermetallics also finds, with a wide scatter. That changes its energy above the hull only where elemental Sn is a competing phase."], "structure": {"cell": {"a": 7.198, "c": 8.831}, "sites": [["Nb", "9b", 0.0047, 0.7513, 0], ["Mo", "9b", 0.0855, 0.4159, 0.1629], ["Sn", "3a", 0, 0, 0.7469], ["Si", "3a", 0, 0, 0.248]], "relaxed_in": "r²SCAN", "starting_structure": "a calculated one from the Materials Project"}, "values": {"sites": {"Sn": {"isomer_shift_mm_per_s": 1.37, "quadrupole_splitting_mm_per_s": -0.01, "Vzz_1e21_V_per_m2": 0.136, "asymmetry": 0, "Vzz_axis": "along c"}}}, "ground_state": {"method": "r²SCAN", "program": "dft", "energy_above_hull_meV_per_atom": 41, "magnetic_order": "none"}, "notes_on_the_results": {"notes": ["By Löwdin's projections, Sn's valence shell holds 1.15 s and 2.98 p electrons, of which the p orbital along the axis of Vzz holds 0.99 electrons, and the two across it 0.99 each on average. These counts move charge from anions to cations, so they compare only between sites with like neighbours, and to about 0.03 electron. In our tests an imbalance of under 0.2 electron followed the gradient poorly. In a few test crystals an s electron was worth about +3.6 mm/s of shift, and a p electron −0.4."]}, "run_times": {"this_property": ["r²SCAN single point with electric field gradients, 2 runs (8 atoms): 21 s (1,458 k-points) and 37 s (3,456 k-points) on 16 vCPUs (AMD EPYC).", "r²SCAN single point (8 atoms, 686 k-points): 47 s on 4 vCPUs (AMD EPYC).", "Together these used 19 vCPU-minutes."]}}